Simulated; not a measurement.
{"formula": "In5Np2Cl12", "space_group": "C2/m", "property": "magnetic ground state among collinear orders", "method": {"name": "r²SCAN+U (U = 1 eV on Np)", "program": "dft", "known_error": "Our tests don't give its error for the magnetic order of a compound of Np or Pu, and it can choose the wrong order, or give one to a crystal that really has none."}, "notes": ["The moments are spins alone, and a site's is that within a sphere whose radius is about 0.4 of its atom's shortest bond.", "A label such as In1 counts that element's sites, in the structure's order.", "The values with spin–orbit coupling rest on a further run, with no atom moved and the spins started along c. All the others leave it out. A small change in an actinide's spin doesn't show that the coupling matters little.", "The moments on neptunium are the spins alone, without the orbital moment, which opposes the spin and is usually as large or larger. The real moments on neptunium, and their order, may be quite different, or they may vanish."], "caution": "Some of these results are doubtful; see the notes after them.", "values": {"magnetic_order": "ferromagnetic", "kind_of_order_is_decided_in_this_method": false, "net_moment_μB_per_formula_unit": 7.0, "magnetisation_T": 0.15, "site_moments_μB": {"In1": -0.31, "Np": 3.73, "Cl1": -0.06, "Cl3": -0.08}, "with_spin_orbit": {"sizes_of_spin_moments_μB": {"In": {"from": 0.0, "to": 0.31}, "Np": 3.6}, "net_spin_moment_μB_per_formula_unit": 6.77}, "without_it_on_the_same_k_points": {"sizes_of_spin_moments_μB": {"In": {"from": 0.0, "to": 0.31}, "Np": 3.73}, "net_spin_moment_μB_per_formula_unit": 7.0}, "list_of_orders": [{"order": "spins opposed in all of the Np–Np pairs at 4.82 Å, none at 4.98 Å, none at 7.27 Å and half at 8.12 Å", "energy_meV_per_magnetic_atom": -0.7}, {"order": "spins opposed in none of the Np–Np pairs at 4.82 Å, none at 4.98 Å, none at 7.27 Å and half at 8.12 Å", "energy_meV_per_magnetic_atom": -0.5}, {"order": "spins opposed in none of the Np–Np pairs at 4.82 Å, none at 4.98 Å, none at 7.27 Å and all at 8.12 Å", "energy_meV_per_magnetic_atom": -0.2}, {"order": "parallel spins", "energy_meV_per_magnetic_atom": 0}]}, "structure": {"cell": {"a": 16.235, "b": 9.799, "c": 7.272, "beta": 106.61}, "sites": [["In", "2a", 0, 0, 0], ["In", "4i", 0.2427, 0, 0.502], ["In", "4i", 0.3412, 0, -0.0086], ["Np", "4h", 0, 0.2542, 0.5], ["Cl", "4i", 0.0783, 0, 0.7012], ["Cl", "4i", 0.4856, 0, 0.7163], ["Cl", "8j", 0.0978, 0.1893, 0.2411], ["Cl", "8j", 0.1698, 0.3081, 0.7193]], "relaxed_in": "r²SCAN+U (U = 1 eV on Np)", "starting_structure": "a calculated one from the Alexandria database"}, "ground_state": {"method": "r²SCAN+U", "program": "dft", "energy_above_hull_meV_per_atom": 54}, "notes_on_the_results": {"notes": ["By their coarse meshes of k-points, the list's energies can be several meV off.", "The crystal's relaxation moved far from the starting structure.", "The magnetic order is undecided, since the lowest states are too close to rank with confidence. One of them has opposed spins and no net moment, and the values are for another.", "No state is clearly lower than this one, of those found from 18 collinear starts. The list's distances and energies, per Np, are from rougher runs with fewer k-points, on the structure relaxed from parallel spins. With the full k-points, and relaxed only where that promised a gain, the best other state lies 0.2 meV per Np lower. That is so slight that parallel spins are shown by convention. The gap depends on the order: in r²SCAN+U and on the same k-points, another state, with opposed spins and no net moment, has a gap that is 0.13 eV wider. The list leaves out further states, from +14.5 up.", "The electrons with a U may settle in several states, and this is the lowest that a search found in this cell."]}}